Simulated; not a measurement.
{"formula": "InS", "space_group": "R-3m", "property": "Seebeck coefficient against doping and temperature", "of": {"carriers": "holes"}, "method": {"name": "Boltzmann equation at a constant relaxation time, on r²SCAN's bands with spin–orbit coupling and without rVV10", "program": "The DFT code and BoltzTraP2 26.3.1", "known_error": "In our only tests with gaps over 1 eV in r²SCAN, on three oxides and TiCoSb, whose gaps reach 2.2 eV, it fell short of all 14 measured coefficients, typically by a third. Our checks add no k-points between the lines that a note describes, so a value can occasionally be off by several times what they show, above all where many bands cross near an edge, as in a supercell."}, "notes": ["Each mass is that of one parabolic band with as many holes and the same conductivity or Seebeck coefficient.", "The values without an axis are for grains of all orientations side by side.", "While one sign of carrier conducts, the coefficient depends on how the relaxation time changes with energy, and not on its length. The second set of values has scattering in proportion to the density of states, which in doped crystals missed measurements by more, nearly always falling short, and sometimes had the wrong sign.", "The highest power factor is sought among the dopings of 10¹⁷ to 10²¹ per cm³ that give the coefficient the carriers' own sign, and leave the Fermi level within 0.5 eV of the gap.", "Doping only moves the Fermi level in the static crystal's bands, which is crude at 10²¹ per cm³. Phonon drag and polarons are left out, and whether the crystal can be so doped or so heated isn't calculated.", "The remaining notes are on the crystal's structure and ground state.", "The gap in r²SCAN+rVV10 is typically 20 to 30% too narrow, by our tests."], "values": {"net_doping_per_cm3": [1e+18, 1e+19, 1e+20, 1e+21], "seebeck_coefficient_microvolt_per_K": {"300 K": [467, 272, 104, 25], "600 K": [557, 360, 174, 49], "900 K": [609, 412, 221, 73]}, "seebeck_coefficient_with_scattering_by_density_of_states_microvolt_per_K": {"300 K": [420, 227, 69, 8], "600 K": [508, 311, 129, 18], "900 K": [547, 361, 172, 30]}, "seebeck_coefficient_by_axis_microvolt_per_K": {"a": {"300 K": [488, 293, 124, 36], "600 K": [588, 391, 204, 71], "900 K": [643, 450, 258, 103]}, "c": {"300 K": [464, 269, 101, 20], "600 K": [551, 354, 167, 41], "900 K": [600, 403, 212, 60]}}, "conductivity_over_relaxation_time_1e18_per_ohm_m_s": {"300 K": [0.066, 0.65, 5.8, 38], "600 K": [0.057, 0.56, 5.2, 37], "900 K": [0.05, 0.5, 4.8, 35]}, "conductivity_over_relaxation_time_by_axis_1e18_per_ohm_m_s": {"a": {"300 K": [0.013, 0.13, 1.4, 16], "600 K": [0.014, 0.14, 1.4, 16], "900 K": [0.015, 0.15, 1.5, 16]}, "c": {"300 K": [0.17, 1.7, 14, 80], "600 K": [0.14, 1.4, 13, 78], "900 K": [0.12, 1.2, 11, 74]}}, "undoped_seebeck_coefficient_microvolt_per_K": {"600 K": -400, "900 K": -277}, "undoped_seebeck_coefficient_with_scattering_by_density_of_states_microvolt_per_K": {"600 K": -955, "900 K": -646}, "undoped_seebeck_coefficient_by_axis_microvolt_per_K": {"a": {"600 K": -858, "900 K": -578}, "c": {"600 K": 25, "900 K": 23}}, "undoped_conductivity_over_relaxation_time_1e18_per_ohm_m_s": {"600 K": 3.8e-05, "900 K": 0.0031}, "undoped_conductivity_over_relaxation_time_by_axis_1e18_per_ohm_m_s": {"a": {"600 K": 2.7e-05, "900 K": 0.0023}, "c": {"600 K": 5.9e-05, "900 K": 0.0046}}, "undoped_carriers_of_each_sign_per_cm3": {"600 K": 200000000000000.0, "900 K": 1.8e+16}, "fermi_level_below_the_valence_band_top_eV": {"300 K": [-0.08, -0.01, 0.08, 0.36], "600 K": [-0.21, -0.09, 0.05, 0.35], "900 K": [-0.37, -0.19, 0.01, 0.34]}, "conductivity_mass_in_electron_masses": {"300 K": [0.43, 0.43, 0.49, 0.75], "600 K": [0.5, 0.5, 0.54, 0.77], "900 K": [0.56, 0.56, 0.59, 0.8]}, "seebeck_mass_in_electron_masses": {"300 K": [0.82, 0.82, 0.82, 0.82], "600 K": [0.82, 0.82, 0.82, 0.83], "900 K": [0.82, 0.82, 0.83, 0.84]}, "highest_power_factor_over_relaxation_time_1e10_W_per_m_K2_s": {"300 K": 6.7, "600 K": 16, "900 K": 26}, "doping_at_that_power_factor_per_cm3": {"300 K": 5e+19, "600 K": 1e+20, "900 K": 2e+20}, "seebeck_coefficient_at_that_power_factor_microvolt_per_K": {"300 K": 146, "600 K": 152, "900 K": 156}, "gap_of_these_bands_eV": 1.19}, "structure": {"cell": {"a": 3.875, "c": 24.407}, "sites": [["In", "6c", 0, 0, 0.0572], ["S", "6c", 0, 0, 0.2284]], "relaxed_in": "r²SCAN+rVV10", "starting_structure": "a guess, made by putting other elements into another crystal's structure, and relaxing or resizing it with learned potentials"}, "ground_state": {"method": "r²SCAN+rVV10", "program": "dft", "energy_above_hull_meV_per_atom": 18, "magnetic_order": "none"}, "notes_on_the_results": {"notes": ["The bands have a gap of 1.19 eV, against a gap of 1.19 eV without spin–orbit coupling.", "Within 0.3 eV of their top, the valence bands have maxima at the zone-boundary point k = (0, 0, 1.5) (one valley). Here k is in the reciprocal axes of the conventional cell. Valleys with a barrier of under 15 meV between them count as one. Where two bands cross, the interpolation can make the crossing look like a valley.", "The sums count the calculated bands' states within 1.2 eV of the band edges, with BoltzTraP2's limit on the Fermi function's argument (fd._FD_XMAX) set to 60. For the second set, our script finds the mean squared velocity at each energy in bins of 0.005 meV, on up to eight randomly shifted k-meshes.", "BoltzTraP2 interpolated the bands from 577 k-points that symmetry leaves distinct, and misses further points near the edges by about 1 meV. The crystal's lattice planes lie up to 8.1 Å apart, so each k-point near a band edge was put on a line of 12 across the zone, at right angles to those planes. As a check, the sums were repeated with lines of half as many, and with a Fourier series that is smoother from one line to the next, each time with other random shifts. That changes the given tables of Seebeck coefficients and conductivities by 1% or less, with a coefficient's size taken as at least 86 μV/K and at most 500.", "At 900 K and light doping, the undoped crystal's own electrons and holes shrink the second set's values. Those values then hang on the gap.", "The undoped values hang on the gap, and the coefficient above all on the assumption that electrons and holes have the same relaxation time. At 600 and 900 K they hold only for a perfect crystal, since a real one's defects can outnumber so few carriers. At 300 K so few carriers cross the gap that they aren't given.", "The remaining notes are on the crystal's structure and ground state.", "The crystal lies 18 meV per atom above another structure of this formula, a measured one (COD 1540925) in space group Pnnm."]}, "run_times": {"this_property": ["r²SCAN single point, 2 runs (4 atoms): 4 s (100 k-points) and 4 s (432 k-points) on 4 vCPUs (AMD EPYC).", "r²SCAN single point with band energies, 2 runs (4 atoms, 100 k-points): 4 s (bands at 3 k-points) and 6 s (bands at 82 k-points) on 4 vCPUs (AMD EPYC).", "r²SCAN+SOC single point with band energies, 4 runs (4 atoms, 100 k-points): from 8 s (bands at 18 k-points) to 11 s (bands at 49 k-points) on 4 vCPUs (AMD EPYC), summing to 38 s.", "r²SCAN+SOC single point with band energies, 2 runs (4 atoms, 100 k-points): 21 s (bands at 210 k-points) and 23 s (bands at 211 k-points) on 4 vCPUs (Intel Xeon).", "BoltzTraP2, band interpolation and Boltzmann transport, 3 runs (4 atoms, 2 bands): from 13 s (577 irreducible k-points) to 36 s (454 irreducible k-points) on 4 vCPUs (AMD EPYC), summing to 79 s.", "BoltzTraP2, band interpolation and search for valleys (4 atoms, 2 bands, 162 irreducible k-points): 11 s on 4 vCPUs (AMD EPYC).", "Together these used 13 vCPU-minutes."]}}